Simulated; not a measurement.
{"formula": "Au2InGa2", "space_group": "P6_3/mmc", "property": "Bader charges", "method": {"name": "r²SCAN, with Bader's analysis of the density", "program": "our DFT code", "known_error": "In our tests on over 100 crystals, our DFT code's and VASP's mean charges of an element differed by 0.01 e in the median, and by about 0.3 e at most, in perchlorates, where our DFT code's match a calculation with all the electrons."}, "notes": ["A Bader charge is not an oxidation state: in a salt it's usually smaller, and in an alloy it also counts how the atoms share the space.", "Our own script averages the atoms' charges, and gives any maximum of the density on a bond between two like atoms of a non-metal or metalloid to those atoms.", "Electrons between the atoms, as in an electride, count as an atom's unless the density has a maximum there.", "The values leave out spin–orbit coupling."], "values": {"mean_charges_e": {"Au": -0.96, "In": 0.77, "Ga": 0.58}, "mean_basin_volumes_Å3": {"Au": 24.6, "In": 18.9, "Ga": 16.3}}, "structure": {"cell": {"a": 4.224, "c": 13.046}, "sites": [["Au", "4f", "1/3", "2/3", 0.138], ["In", "2b", 0, 0, 0.25], ["Ga", "4f", "1/3", "2/3", 0.5626]], "relaxed_in": "r²SCAN", "starting_structure": "a calculated one from the Materials Project"}, "ground_state": {"method": "r²SCAN", "program": "our DFT code", "energy_above_hull_meV_per_atom": 0, "magnetic_order": "none"}, "run_times": {"this_property": ["Our DFT code, r²SCAN single point with Bader charges (10 atoms, 576 k-points): 18 s on 4 vCPUs (AMD EPYC)."]}}